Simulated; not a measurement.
{"formula": "ScPdCuAl", "space_group": "F-43m", "property": "orbital make-up of the electronic states", "method": {"name": "r²SCAN, with Löwdin's projections of the states", "program": "our DFT code", "known_error": "In our tests on 61 crystals, our DFT code and VASP agreed within 0.05 eV on a centre and 1 point on a share nine times in ten, but another choice of orbitals often changes a share by 10 to 60% of itself, and typically moves a centre by 0.1 eV, or by 0.3 for an early metal's d and 0.7 for a metal's p."}, "notes": ["Our DFT code projects the states on free atoms' orbitals, made orthogonal by Löwdin's method, and our own script averages over energy, so counts and shares are approximate.", "A shell's centre is the mean energy of the middle 80% of its filled states, over all its element's atoms, and its marks are the means around their 10% and 90% points. Its count includes its share of the bonds, so a formally empty shell has one too.", "Energies are from the Fermi level, and states are counted down to −12 eV, or −17 for Sc 3d and Al 3p. A shell may have gaps between its marks, so its centre is a mean and needn't be a level. Weight in a distant band can pull a mark far out, and the centre too.", "Densities of states are of both spins, and are converged to about 5%, except beside narrow peaks and in dips. Those at the Fermi level are averaged over about 0.1 eV, so beside a steep edge they take in its tail.", "The rest of the states lies in shells that aren't named, such as most elements' outer s, or in no orbital, as between the atoms. Most metals' empty p shells aren't projected on, so their neighbours' counts and shares take in part of that weight.", "The d shell of Sc is wide enough to take in part of the neighbours' states, so its weight in the filled states and at the Fermi level can be too high."], "values": {"filled_shells": {"Sc 3d": {"electrons_per_atom": 1.9, "centre_eV": -2.46, "lower_mark_eV": -5.4, "upper_mark_eV": -0.3}, "Pd 4d": {"electrons_per_atom": 9.3, "centre_eV": -3.78, "lower_mark_eV": -5.0, "upper_mark_eV": -2.4}, "Cu 3d": {"electrons_per_atom": 9.7, "centre_eV": -3.38, "lower_mark_eV": -4.3, "upper_mark_eV": -2.6}, "Al 3p": {"electrons_per_atom": 2.7, "centre_eV": -2.97, "lower_mark_eV": -5.7, "upper_mark_eV": -0.5}}, "states_at_the_fermi_level_per_eV_per_atom": 0.49, "mean_states_per_eV_per_atom_in_ranges_from_the_fermi_level": {"−1.5 to 0 eV": 0.5, "−0.3 to 0 eV": 0.47, "0 to 0.3 eV": 0.52, "0 to 1.5 eV": 0.34}, "shares_at_the_fermi_level_percent": {"Sc 3d": 41, "Al 3p": 25, "Pd 4d": 12, "Cu 3d": 7, "the rest": 14}, "states_at_the_fermi_level_per_eV_per_atom_of_its_element": {"Sc 3d": 0.81, "Pd 4d": 0.24, "Cu 3d": 0.15, "Al 3p": 0.49}}, "structure": {"cell": {"a": 6.267}, "sites": [["Sc", "4a", 0, 0, 0], ["Pd", "4c", 0.25, 0.25, 0.25], ["Cu", "4d", 0.75, 0.75, 0.75], ["Al", "4b", 0.5, 0.5, 0.5]], "relaxed_in": "r²SCAN", "starting_structure": "a calculated one from the Open Quantum Materials Database"}, "ground_state": {"method": "r²SCAN", "program": "our DFT code", "energy_above_hull_meV_per_atom": 21, "magnetic_order": "none"}, "notes_on_the_results": {"notes": ["Within 1.5 eV of the Fermi level the density of states, per eV and atom and averaged over about 0.1 eV, is highest (0.55) at the lower end of that range. Within 1.5 eV of the Fermi level it is lowest (0.19) at +0.90 eV."]}, "run_times": {"this_property": ["Our DFT code, r²SCAN single point with density of states (4 atoms, 10×10×10 k-mesh, 18×18×18 k-mesh for the density of states): 17 s on 4 vCPUs (AMD EPYC)."]}}